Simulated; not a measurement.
{"formula": "YNbRh2Sb2", "space_group": "Pmn2_1", "property": "elastic stiffness", "method": {"name": "r²SCAN, from the stresses under strains of about 1% with the atoms relaxed, at 0 K", "program": "dft", "known_error": "In our tests of r²SCAN on semiconductors and insulators without moments, the bulk modulus was typically 6% from the measured one (167 crystals), and the shear modulus 4%, mostly too high (57)."}, "notes": ["The constants are the independent ones, in Voigt's notation, with x along a and y in the plane of a and b.", "The first three moduli are a polycrystal's, as Hill's means of Reuss's and Voigt's bounds, and they give the sound speeds and the Debye temperature. The hydrostatic bulk modulus is a single crystal's, in the limit of zero pressure. The minimum conductivity is Cahill's estimate of what vibrations alone would carry in the same solid fully disordered, at high temperature, and isn't the crystal's.", "An elastically stable crystal can still have unstable vibrations.", "The values leave out spin–orbit coupling."], "caution": "The crystal's structure or ground state is in some doubt; see the notes after the results.", "values": {"bulk_modulus_GPa": 129, "shear_modulus_GPa": 60.6, "young_modulus_GPa": 157, "poisson_ratio": 0.3, "elastically_stable": true, "elastic_constants_GPa": {"C11": 218, "C12": 87.8, "C13": 91.3, "C22": 201, "C23": 86.1, "C33": 217, "C44": 59.3, "C55": 62.3, "C66": 58.1}, "density_g_per_cm3": 8.24, "hydrostatic_bulk_modulus_GPa": 129, "bulk_modulus_bounds_GPa": [129, 130], "shear_modulus_bounds_GPa": [60.6, 60.6], "universal_anisotropy_index": 0.0, "bulk_over_shear_modulus": 2.13, "young_moduli_along_x_y_z_GPa": [163, 152, 164], "linear_compressibilities_along_x_y_z_per_TPa": [2.41, 2.87, 2.46], "longitudinal_sound_speed_km_per_s": 5.05, "transverse_sound_speed_km_per_s": 2.71, "mean_sound_speed_km_per_s": 3.03, "debye_temperature_K": 326, "minimum_lattice_thermal_conductivity_W_per_m_K": 0.76}, "structure": {"cell": {"a": 4.476, "b": 8.972, "c": 6.337}, "sites": [["Y", "2a", 0, 0.1236, 0], ["Nb", "2a", 0, 0.6208, 0.0142], ["Rh", "2a", 0, 0.3905, 0.2737], ["Rh", "2a", 0, 0.849, 0.2341], ["Sb", "2a", 0, 0.13, 0.4957], ["Sb", "2a", 0, 0.624, 0.523]], "relaxed_in": "r²SCAN", "starting_structure": "a calculated one from the Open Quantum Materials Database"}, "ground_state": {"method": "r²SCAN", "program": "dft", "energy_above_hull_meV_per_atom": 0, "magnetic_order": "none"}, "notes_on_the_results": {"notes": ["The remaining notes are on the crystal's structure and ground state.", "Without spin–orbit coupling, a narrow gap in r²SCAN of a compound of Sb, Te, Hg or Tl can be too wide as well as too narrow."]}, "run_times": {"this_property": ["r²SCAN relaxation in a fixed cell for the elastic constants, 7 runs (12 atoms, 210 k-points): from 21 s (3 steps) to 43 s (5 steps) on 16 vCPUs (AMD EPYC), summing to 3.9 min."]}}